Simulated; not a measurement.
{"formula": "SnS2", "space_group": "P-3m1", "property": "relaxed structure and ground state", "method": {"name": "r²SCAN", "program": "VASP 6.6.1", "in_general": "The crystal is relaxed with density functional theory in VASP, a plane-wave PAW code, using r²SCAN, a meta-GGA functional, with spin. DFT starts from a learned potential's guess (PET-MAD or PET-OMat) where that lies near the starting structure, and from the starting structure too where the guess goes far. A few collinear magnetic orders are tried wherever a moment survives, and the relaxation keeps the starting symmetry unless such an order lowers it. All this is at 0 K, for perfectly ordered crystals, without zero-point energy, spin–orbit coupling, a Hubbard U or long-range dispersion forces. VASP gives the energies, forces and stresses, and our own optimiser moves the atoms and the cell, with the stress corrected for the finite cutoff."}, "values": {"volume_Å3_per_atom": 24.39, "density_g_per_cm3": 4.15, "formation_energy_eV_per_atom": -0.493, "cohesive_energy_eV_per_atom": 3.52, "band_gap_eV": 1.89, "least_direct_gap_eV": 2.2, "magnetic_order": "none"}, "structure": {"cell": {"a": 3.675, "c": 6.257}, "sites": [["Sn", "1a", 0, 0, 0], ["S", "2d", "1/3", "2/3", 0.2336]], "relaxed_in": "r²SCAN", "starting_structure": "a measured one from the Crystallography Open Database", "before_relaxation": {"space_group": "P-3m1", "cell": {"a": 3.646, "c": 5.893}, "sites": [["Sn", "1a", 0, 0, 0], ["S", "2d", "1/3", "2/3", 0.2473]]}}, "measured": ["Measured at 294 K: a = 3.646 Å and c = 5.893 Å (Dalton transactions, 2016; COD 7038079). The relaxed volume is 7.9% larger. In the measured cell, the relaxed fractional coordinates put every atom within 0.09 Å of its measured place."], "notes_on_the_results": {"notes": ["Relaxed SnS₂: space group P-3m1, 3 atoms in the primitive cell, 24.39 Å³ per atom, 4.15 g/cm³", "Neighbours: Sn has 6 S at 2.58 Å [SnS₆ octahedron]. S has 3 Sn at 2.58 Å. The shortest Sn–Sn distance is 3.68 Å.", "The strongest bonds, judged by their lengths, form layers, and the shortest contact between those is S–S at 3.95 Å.", "Formation energy: −0.493 eV per atom, from grey Sn (space group Fd-3m) and orthorhombic S₈ (space group Fddd).", "Cohesive energy: 3.52 eV per atom, from free atoms. The elements' own are Sn 3.22, S 2.93. These all leave out spin–orbit coupling, which usually lowers a free atom's energy more than a bound one's, and so would probably lower the crystal's cohesive energy by up to about 0.12 eV per atom.", "Magnetism: no moments survive from a start with parallel spins.", "Band gap (r²SCAN): 1.89 eV, indirect, from a point near k = (0.15, 0, 0.14) to a point near k = (0, 0.48, 0.33). The least direct gap is 2.20 eV, at a point near k = (0, 0.48, 0.24). Here k is in the reciprocal axes of the conventional cell."]}, "run_times": {"this_calculation": ["The learned potential PET-MAD, first guess at the structure, which DFT may not use (3 atoms): 9 s on 4 vCPUs (Intel Xeon).", "VASP, r²SCAN single point (3 atoms, 75 k-points, spin-polarised, light settings): 34 s on 4 vCPUs (AMD EPYC).", "The learned potential PET-OMat, finite-difference Hessian to precondition DFT's relaxation, 2 runs (3 atoms): 8 s each on 4 vCPUs (AMD EPYC).", "VASP, r²SCAN relaxation, 2 runs (3 atoms): 1.9 min (320 k-points, 3 steps) and 2.2 min (75 k-points, 7 steps) on 4 vCPUs (AMD EPYC).", "VASP, r²SCAN single point with band energies (3 atoms, 144 k-points, bands at 158 k-points): 81 s on 4 vCPUs (AMD EPYC).", "Together these used 25 vCPU-minutes."]}}